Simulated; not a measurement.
{"formula": "La2IrAgAl", "space_group": "P2_1/m", "property": "Mössbauer parameters", "of": {"nucleus": "193Ir"}, "method": {"name": "r²SCAN", "program": "dft", "known_error": "These runs use's own PAW data, which differ from the ground state's."}, "notes": ["Spin–orbit coupling is left out, which can move the gradients at and beside Ir. In our tests it moved some heavy elements' by next to nothing, and Bi's in Bi₂Se₃ by over half.", "Where the asymmetry is near 1, the signs and Vzz's axis say little."], "structure": {"cell": {"a": 7.658, "b": 4.477, "c": 7.74, "beta": 110.65}, "sites": [["La", "2e", 0.1141, 0.25, 0.3437], ["La", "2e", 0.2815, 0.25, 0.9606], ["Ir", "2e", 0.868, 0.25, 0.8919], ["Ag", "2e", 0.652, 0.25, 0.3471], ["Al", "2e", 0.5493, 0.25, 0.6559]], "relaxed_in": "r²SCAN", "starting_structure": "a calculated one from the Alexandria database"}, "values": {"sites": {"Ir": {"isomer_shift_mm_per_s": 2.17, "quadrupole_splitting_mm_per_s": -5.16, "Vzz_1e21_V_per_m2": -30.1, "asymmetry": 0.84, "Vzz_axis": "towards a neighbouring Al"}}}, "ground_state": {"method": "r²SCAN", "program": "dft", "energy_above_hull_meV_per_atom": 64, "magnetic_order": "none"}, "notes_on_the_results": {"notes": ["The parameters are for atoms at rest. Velocities are for the γ ray of 73 keV. The splitting has the sign of eQVzz, for the ground level's tabulated quadrupole moment Q of +751 mb (Stone, IAEA, INDC(NDS)-0833, 2021).", "By Löwdin's projections in the DFT code, Ir's d orbitals hold 8.07 electrons, and dxy + dx²−y² − (dxz + dyz)/2 − dz² is +0.01, with z along the axis of Vzz. These counts move charge from anions to cations, so they compare only between sites with like neighbours, and to about 0.03 electron. A positive imbalance makes Vzz more positive, but uneven p orbitals, which aren't counted, often outweigh it.", "The isomer shift is against Ir metal, from the density at the nucleus by a straight line that is fitted to the measured shifts of 7 sites. So few sites make the known error itself unsure, and five of them are complex ions, which we calculated in salts of our own choice."]}, "run_times": {"this_property": ["r²SCAN single point with electric field gradients (10 atoms, 1,584 k-points): 61 s on 16 vCPUs (Intel Xeon).", "r²SCAN single point with electric field gradients on a coarser k-mesh as a check (10 atoms, 792 k-points): 2.6 min on 4 vCPUs (Intel Xeon).", "r²SCAN single point (10 atoms, 378 k-points): 21 s on 16 vCPUs (AMD EPYC).", "Together these used 32 vCPU-minutes."]}}